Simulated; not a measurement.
{"property": "adsorption energy", "adsorbate": "CoCp2", "adsorbate_name": "bis(cyclopentadienyl)cobalt", "adsorbate_formula": "C10H10Co", "surface": "dried amorphous SiO₂, with strained, exposed Si and 1.4 free OH per nm²", "series": ["Adsorption of the compounds MCp2 on dried amorphous SiO₂, with strained, exposed Si and 1.4 free OH per nm², changing the central atom M", "Adsorption of CoCp2 on amorphous SiO₂, changing how the surface is ended"], "definition": "The energy of the slab with one adsorbate, less those of the relaxed clean slab and the free adsorbate, so that a negative one means binding. It has no zero-point, thermal or spin–orbit term.", "method": "Plane-wave PAW DFT, with a dipole correction and Gaussian smearing of 0.01 eV, extrapolated to none. r²SCAN+rVV10 relaxed the slabs at a cutoff of 570 eV with the Γ point. rev-vdW-DF2, RPBE-D3, HSE06-D3 and ωB97M-V are self-consistent single points on those structures, at 510 eV (570 for ωB97M-V). D3 is the dftd3 library's, with zero damping for RPBE and Becke–Johnson damping for HSE06. The free adsorbate is in a box, at Γ, relaxed from a conformer that the learned potential OrbMol chose. The DFT code's cutoffs are the middle of a smooth edge, and its single points have its search for lower electronic states. Its runs with the adsorbate are spin-polarised, with the total moment held.", "slab": "The slab was cut from a glass that the learned potential PET-MAD-S 1.6 quenched from the melt, and that r²SCAN+rVV10 relaxed to zero stress. Its lower part is held, and the cut bonds there are capped with H or OH. That potential chose which silanols to condense, and annealed the top, and r²SCAN+rVV10 then chose among several forms. Its cell has 58 O, 29 Si and 8 H, and one adsorbate on one side, which is 0.69 per nm².", "search": "The learned potential PET-MAD with D3 and another learned potential proposed poses from 240 starts and 48 further moves. DFT took a few steps in 14 trials, and went on to relax 3. The search was for the whole molecule, and didn't look for its reactions, whose products may lie much lower. A further search with PET-MAD, from 80 more starts, let the molecule's ligands slip on its metal, and DFT's trials include its best whole poses. Starts were put in contact, so a barrier may lie between the gas and a structure here.", "known_errors": "Against 14 measured energies of small molecules on hydroxylated silica, r²SCAN+rVV10 failed our check. It missed them by 0.51 eV on average (95% of their mean), mostly binding too strongly, and changes between like cases by 0.30 eV (326%). The other methods' errors in the energies were 83% in rev-vdW-DF2, 78% in RPBE-D3, 101% in HSE06-D3 and 93% in ωB97M-V. All but one of those cases set a powder against the best site of a small patch of glass, which has deep hollows and strained Si. They leave out additions across a Si–O bond, by a rule made after the first results. On quartz, the one crystal, r²SCAN+rVV10's error was 5%. None of those adsorbates had Co. In 76 adsorptions of molecules on silicon and, less often, its oxide and nitride, mostly weak ones, the mean differences from our values corrected to CCSD(T) were 8% (0.05 eV) for r²SCAN+rVV10, 10% for rev-vdW-DF2, 12% for ωB97M-V, 15% for RPBE-D3 and 17% for HSE06-D3. In 70 random cases, two searches that were at least as thorough as this one differed by over 0.05 eV in five (by up to 1.2 eV, or about 50%), and in a sixth only one of them found a minimum with the molecule whole. So a lower structure is missed in a few per cent or more. In 25 cases, 1.3 to 2 times the area moved the energy by 0.02 eV on average (1%), and 0.19 at most. In 27 cases on nine crystalline faces, a slab half as thick again moved it by 0.01 eV on average (1%) and 0.08 at most, but on rutile TiO₂(110) the thickness moved it by up to 0.3 eV (12%). ", "notes": ["This is one patch of 1.5 nm² of one glass, whose sites differ from each other and from other patches'. It has strained small rings, and hollows about 5 Å deep. Its two silanols are a vicinal pair, with no hydrogen bond. One top Si is strongly flattened, and may be unusually reactive.", "The energies here count from a higher, metastable form."], "in_r²SCAN+rVV10": {"geometry": {"about": "A bond here is a distance within 0.4 Å of the sum of two covalent radii, or 0.3 Å with H.", "binding": "1 of its C is bonded to 1 Si of the surface.", "bonds_to_the_surface": {"adsorbate C (which had bonds to 2 C, 1 H and 1 Co) to surface Si (which had bonds to 4 O)": {"ang": [2.06], "bond_index_ICOBI": [0.46]}}, "height_of_its_lowest_C_over_the_outermost_O_ang": 0.15, "its_most_changed_bonds_free_and_adsorbed_ang": {"Co–C": [[2.054, 2.249], [2.11, 2.008], [2.123, 2.045], [2.123, 2.045]], "C–C": [[1.424, 1.473], [1.436, 1.483], [1.442, 1.407], [1.405, 1.439]], "C–H": [[1.08, 1.091], [1.078, 1.081], [1.079, 1.081], [1.079, 1.08]]}, "largest_move_in_the_slab_but_for_H_ang": {"O": 0.34}, "shortest_distance_to_its_periodic_images_ang": 6.62}, "parts_of_the_energy_eV": {"straining_the_slab": 1.25, "straining_the_adsorbate": 0.44, "joining_the_two_in_those_shapes": -2.67}, "rVV10's_term_within_the_whole_eV": -0.41, "bader_charges_e": {"net_on_the_adsorbate's_atoms": 0.15, "at_its_closest_bonds_before_and_after": {"adsorbate C (which had bonds to 2 C, 1 H and 1 Co)": [-0.13, -0.44], "surface Si (which had bonds to 4 O)": [3.31, 3.26]}}, "dipole_of_the_free_adsorbate_debye": 0.04, "shift_of_the_vacuum_level_on_adsorption_eV": -1.49, "moments_muB": {"free_adsorbate": 1.0, "clean_slab": 0.0, "slab_with_the_adsorbate": 1.0, "of_which_on_the_adsorbate_by_hirshfeld": 0.91}, "other_relaxed_structures": [{"binding": "1 of its C is bonded to 1 Si of the surface.", "closest_bonds": ["adsorbate C (which had bonds to 2 C, 1 H and 1 Co) to surface Si (which had bonds to 4 O), 2.05 Å"], "energy_from_the_same_zero_eV": -0.92}, {"binding": "No atom of it is within bonding distance of the surface, and it has no ordinary hydrogen bond.", "energy_from_the_same_zero_eV": -0.75}], "structure": {"about": "In Å, from the slab's nearest atom, with z along the outward normal.", "cell_ang": [[12.048, 0.0, 0.0], [-0.184, 12.041, 0.0], [0.0, 0.0, 31.0]], "adsorbate": ["Co 2.56 -0.05 3.41", "C 0.70 0.64 2.89", "C 1.03 -0.25 1.76", "C 2.41 0.18 1.42", "C 2.68 1.43 2.02", "C 1.62 1.71 2.94", "H -0.20 0.56 3.48", "H 0.84 -1.31 1.87", "H 3.04 -0.30 0.69", "H 3.56 2.03 1.86", "H 1.56 2.57 3.59", "C 2.87 -1.93 4.24", "C 4.06 -1.42 3.66", "C 4.41 -0.21 4.36", "C 3.42 0.04 5.32", "C 2.43 -1.00 5.22", "H 2.34 -2.82 3.92", "H 4.62 -1.87 2.85", "H 5.27 0.41 4.14", "H 3.37 0.90 5.97", "H 1.54 -1.07 5.81"], "nearest_atoms_of_the_slab": ["Si 0.00 0.00 0.00", "H 2.16 3.90 1.40", "O 0.91 -1.39 -0.55", "O 3.12 -0.67 -1.96", "O 5.24 -2.97 0.46", "O -0.73 1.46 0.57", "Si 2.08 -1.86 -1.56", "O 2.60 4.75 1.44", "O 0.95 0.99 -1.00", "O -1.53 -0.83 0.11", "O 3.06 -3.04 -0.96", "O 5.62 -0.89 -1.15", "Si 4.64 -0.21 -2.26", "O 2.84 -4.74 0.93", "Si 3.99 -3.97 -0.03", "Si 6.40 -2.09 -0.38", "O 4.70 1.43 -2.16", "O 7.64 -1.38 0.48"]}}, "orbital_levels_from_the_vacuum_eV": {"about": "A thin slab's edges differ from a thick crystal's, and may be those of either face. An empty level within 1.2 eV of the vacuum is left out.", "r²SCAN+rVV10": {"clean_slab_over_the_whole_zone": {"highest_filled": -8.0, "lowest_empty": -2.19}, "free_adsorbate": {"highest_filled": -3.04, "lowest_empty": -2.17}, "with_the_adsorbate_on_the_mesh": {"highest_filled": -4.56, "lowest_empty": -2.93, "shares_of_those_on_the_adsorbate": [0.88, 0.86]}}, "HSE06": {"clean_slab_over_the_whole_zone": {"highest_filled": -8.93, "lowest_empty": -2.01}, "free_adsorbate": {"highest_filled": -3.93, "lowest_empty": -1.5}, "with_the_adsorbate_on_the_mesh": {"highest_filled": -5.3, "lowest_empty": -2.33, "shares_of_those_on_the_adsorbate": [0.89, 0.82]}}}, "runs_below": "They are those on the slab with its adsorbate, and any that ran out of memory. The references' had like inputs, and are left out with their warnings. The first steps were stopped after six on purpose, which the DFT code can call a failure.", "run_times": ["relaxations with a learned potential, and not DFT (116 atoms): 53 s on one shared H100.", "search for poses with the learned potential PET-MAD-S 1.6.0 and D3, 2 runs (116 atoms): 1,589 to 1,901 s each on 16 vCPUs (AMD EPYC, Intel Xeon).", "r²SCAN+rVV10 first steps from several poses in the DFT code, 4 runs (116 atoms): 414 to 1,479 s each on 8 vCPUs (AMD EPYC, Intel Xeon).", "r²SCAN+rVV10 relaxation, 3 runs (116 atoms): 453 to 1,601 s each on 8 vCPUs (AMD EPYC, Intel Xeon).", "r²SCAN+rVV10 single point, 3 runs (116 atoms): 234 to 1,109 s each on 8 vCPUs (AMD EPYC, Intel Xeon).", "rev-vdW-DF2 and RPBE single points (116 atoms): 542 s on 8 vCPUs (Intel Xeon).", "HSE06 single point (116 atoms): 690 s on 8 vCPUs (AMD EPYC).", "run in the DFT code that needed more memory: 550 s on 8 vCPUs (Intel Xeon).", "ωB97M-V single point (116 atoms): 1,602 s on 16 vCPUs (AMD EPYC)."]}